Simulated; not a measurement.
{"formula": "Yb(IO3)3", "space_group": "P2_1/c", "property": "magnetic ground state among collinear orders", "method": {"name": "r²SCAN", "program": "dft", "known_error": "On compounds of Ce, Yb and the actinides in our tests, it told rightly whether a magnet has a net moment or is an antiferromagnet in 29 of 41, and gave moments to 30 of 43 that have no magnetic order. Its competing phases and elements may have used any of our builds. Put on one zero, their energies agreed within 0.13 meV per atom in nine of ten, but about one magnetic run in fifty ended in another state."}, "notes": ["The moments are spins alone, and a site's is that within a sphere whose radius is about 0.4 of its atom's shortest bond.", "The values with spin–orbit coupling rest on a further run, with no atom moved and the spins started along c. All the others leave it out.", "r²SCAN binds trivalent Yb too weakly, by about 0.6 eV for each Yb atom beyond its usual error, and divalent YbCl₂ by 0.4, in our tests against measurement. It also puts Yb's filled 4f levels too high, which narrows the gap of a compound of divalent Yb or closes it.", "Beside the open 4f shell of trivalent Ce, Eu or Yb, the gap in r²SCAN usually opens at the 4f levels, and was 4 to 8 times too narrow in our tests on five oxides.", "With spin–orbit coupling a gap in r²SCAN is usually too narrow, so it needn't be nearer the real one than the gap without."], "caution": "Some of these results are doubtful; see the notes after them.", "structure": {"cell": {"a": 8.692, "b": 6.16, "c": 16.409, "beta": 114.77}, "sites": [["Yb", "4e", 0.1509, 0.2337, 0.1103], ["I", "4e", 0.0729, 0.2088, 0.3573], ["I", "4e", 0.3487, 0.6534, 0.5175], ["I", "4e", 0.414, 0.5862, 0.801], ["O", "4e", 0.0671, 0.0247, 0.6866], ["O", "4e", 0.1206, 0.1587, 0.4731], ["O", "4e", 0.0928, 0.5836, 0.6705], ["O", "4e", 0.1204, 0.6724, 0.4753], ["O", "4e", 0.3396, 0.5743, 0.8888], ["O", "4e", 0.3465, 0.1857, 0.258], ["O", "4e", 0.346, 0.0498, 0.9354], ["O", "4e", 0.3643, 0.0123, 0.6359], ["O", "4e", 0.3683, 0.0255, 0.1102]], "relaxed_in": "r²SCAN", "starting_structure": "a calculated one from the Materials Project"}, "values": {"magnetic_order": "antiferromagnetic", "kind_of_order_is_decided_in_this_method": false, "net_moment_μB_per_formula_unit": 0.0, "site_moments_μB": {"Yb": [0.94, -0.94]}, "with_spin_orbit": {"sizes_of_spin_moments_μB": {"Yb": 0.87}}, "without_it_on_the_same_k_points": {"sizes_of_spin_moments_μB": {"Yb": 0.94}}, "list_of_orders": [{"order": "the ground state's order (spins opposed in all of the Yb–Yb pairs at 4.51 Å, all at 4.77 Å, none at 6.63 Å and none at 6.89 Å)", "energy_meV_per_magnetic_atom": -0.3}, {"order": "spins opposed in all of the Yb–Yb pairs at 4.51 Å, all at 4.77 Å, none at 6.63 Å and all at 6.89 Å", "energy_meV_per_magnetic_atom": -0.3}, {"order": "spins opposed in all of the Yb–Yb pairs at 4.51 Å, none at 4.77 Å, half at 6.63 Å and half at 6.89 Å", "energy_meV_per_magnetic_atom": -0.3}, {"order": "spins opposed in all of the Yb–Yb pairs at 4.51 Å, all at 4.77 Å, all at 6.63 Å and none at 6.89 Å", "energy_meV_per_magnetic_atom": -0.3}, {"order": "parallel spins", "energy_meV_per_magnetic_atom": 0}]}, "ground_state": {"method": "r²SCAN", "program": "dft", "energy_above_hull_meV_per_atom": 0}, "notes_on_the_results": {"notes": ["By their coarse meshes of k-points, the list's energies can be several meV off.", "The lowest orders that were compared lie within 1 meV per magnetic atom of each other, so in this method the crystal would order only below about 10 K, if at all, unless other pairs of spins couple more strongly.", "The magnetic order is undecided, since the lowest states are too close to rank with confidence. One of them has a net moment of 0.5 μB per formula unit, and the values are for another. Spins are opposed in all of the Yb–Yb pairs at 4.51 Å and in all at 4.77 Å. The spins form alternating (101) layers, 3.0 Å apart.", "This is the lowest state found from 13 collinear starts. The list's distances and energies, per Yb, are from rougher runs with fewer k-points, on the structure relaxed from parallel spins. With the full k-points, and relaxed only where that promised a gain, this state lies 0.3 meV per Yb below parallel spins. Relaxing this order promised next to no gain, so its structure is the one to which the parallel start relaxed. The gap depends on the order: in r²SCAN and on the same k-points, another state, with a net moment of 0.5 μB per formula unit, has a gap that is 0.05 eV narrower. The list leaves out further states, from −0.2 up.", "The ground state's band edges weren't searched for again with spin–orbit coupling, so its gap with that may be too wide."]}}